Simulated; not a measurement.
{"title": "A matched pair for the selective deposition of HfO₂: HfCl₄, with triazole as the inhibitor, on W(110) and on Si₃N₄", "precursor": "HfCl₄ [hafnium tetrachloride]", "inhibitor": "triazole [1,2,4-triazole]", "co-reactant": "H₂O [water]", "series": ["Selective deposition: each precursor, after triazole [1,2,4-triazole], on two surfaces. The first is bare W(110), and the second is amorphous Si₃N₄ with 4.3 NH₂ and 4.3 NH per nm²", "Selective deposition: HfCl₄ [hafnium tetrachloride], after each inhibitor, on two surfaces. The first is bare W(110), and the second is amorphous Si₃N₄ with 4.3 NH₂ and 4.3 NH per nm²"], "method": "Plane-wave PAW DFT, on periodic slabs. Learned potentials quenched any glass and proposed the poses and paths, and r²SCAN+rVV10 refined the lowest, so it gives the structures, bond lengths and charges. The other functionals' energies are single points on those structures, with hybrids only where the slab has a gap. A lower pose or path may exist, and only a few sorts of first reaction were searched. On a layer those were up to three sorts at what is left of the surface, and one attack on the inhibitor.", "known_errors": "Such calculations failed our test of whether they predict a measured selectivity. A kinetic rule, which we fixed beforehand, turned their energies into a call of growth on one surface, on the other, or with no selectivity. It was right for 22 of 50 published cases (44%), where always saying “no selectivity” is right for 25. Of the 25 selective cases it got 6 and had 3 backwards, and it called 9 of the other 25 selective. Where all the functionals agreed it was right for 19 of 38. On 24 further cases it got 11, as does that same guess. This tests the slabs, the energies and that rule together, and says nothing of any one energy's accuracy. The simpler comparisons of rates that are given here weren't tested themselves, and neither they nor the methods' agreement should be read as a forecast of whether or where a film grows. Each surface is one small, ideal patch, which is taken to stay as it is. A rate is that of the most reactive site that was found, however scarce, so a face with few such sites can seem as reactive as one with many. Steps, grain boundaries, dirt, later reactions, the precursor's decomposition in the gas and the growth of nuclei are left out, so a ratio of first steps' rates isn't a film's selectivity. This method's transition states missed our check against measurements: r²SCAN+rVV10 put 18 of 19, mostly of small molecules on silicon and metals, lower against the gas than experiments do, and was off by 0.38 eV on average (76% of their mean size, or 3.7 decades in a rate at 250 °C), and rev-vdW-DF2 by 0.30 eV (59%). A second check judged r²SCAN+rVV10's mean errors by pass marks that we fixed beforehand. Its measurements are mostly of small molecules, and its desorptions mostly of weakly bound ones, near 200 K. The 55 free-energy barriers to desorption from metals were 22% off, mostly too high, which passes, but is no better than guessing one value for all (rev-vdW-DF2 was 30% off, mostly too low, and misses). Without Au and Ag r²SCAN+rVV10's error is 32%, which would miss. The 31 on bare oxides and graphite were 18% off, which passes (rev-vdW-DF2 was 29% off, and misses). The 20 prefactors of desorption were 1.5 decades off, mostly too high, which only just passes, but is no better than guessing one value for all. The 16 free-energy barriers to a first reaction on metals were 26% off, mostly too low, which misses (rev-vdW-DF2 was 26% off, mostly too low, and misses). The 14 free-energy barriers to a layer's decomposition on metals were 51% off, mostly too high, which misses, and is no better than guessing one value for all (rev-vdW-DF2 was 50% off, and misses). The worst was four times too high, in a perfect layer that left its fragments no free site, and 3 more layers gave no value. The 10 chances that a precursor reacts at a collision were 4.2 decades off, too high in 8, which misses, and is no better than guessing one value for all (rev-vdW-DF2 was 4.0 decades off, too high in 8, and misses). About half of those references are our estimates from the dose that saturates a face, whereas the calculation is for its best site. The 12 chances that H₂ or CH₄ reacts at a collision with a metal were 1.6 decades off, too high in 12, which passes (rev-vdW-DF2 was 1.0 decades off, too high in 10, and passes). The 43 full layers' densities were 27% off, which misses. On metals the outcome was right for 42 of 43 molecules that react on heating, and 18 of 27 that leave whole, which misses. Another 5 of its slowest cases hadn't ended. No rate was checked for a precursor of Mo, Ru or Hf, on a native oxide, or for any precursor on a layer. The Si₃N₄ slab isn't in its lowest form. The values here count from the slab as it was prepared, unless they say otherwise.", "definitions": "Energies are electronic ones, in eV, with no zero-point term. A binding energy, a top and a reaction energy count from the surface and the molecule apart, and are negative where they lie lower. A reaction's top is its highest saddle, or what stands in for one, and its products may lie higher still. Its barrier is that top above the whole molecule's bound state, as it's given. No barrier was searched between that state and the gas or a path's start, so the desorption barrier is taken as the binding's size. A reaction's values are those of the site where its path was followed, and its product may lie lower at another. A table of the fastest reaction's rates takes each method's own fastest at each temperature. But on a layer each reaction's way in from the gas was followed too, and gives the top where it's the harder step. A layer's loss counts from the intact layer, with any co-reactant apart. It's that of one of the better-held molecules, so a weaker one may go sooner, and the last ones later. A method that has no value for it is given r²SCAN+rVV10's in the fates. Those and the uptakes are a freshly dosed layer's, before any co-reactant. A star marks what is bound to the surface, and ·H a molecule or ligand that has taken up a hydrogen.", "rates": {"about": "Rates are by transition-state theory, from each named method's energies on r²SCAN+rVV10's structures, with a value for each temperature. The spread is the range of the methods' logarithms. rev-vdW-DF2 and optB88-vdW are close kin, so their agreement shows little. Gases are ideal, with their translation, rigid rotation, symmetry number and spin. Calculated vibrations are r²SCAN+rVV10's harmonic ones, of the whole molecule and of the surface's light atoms that it engages. A small imaginary one counts as real, and any under 50 cm⁻¹ is raised to that. Vibrations from the clean face are r²SCAN+rVV10's harmonic ones for the same sort of state without the inhibitor, so they leave out any entropy that crowding takes. Estimated vibrations come from a rule of ours, which turns a gas's rigid motions into soft vibrations and is fitted to calculated ones, so their prefactors are only typical ones. On 919 calculated states, most of them outside that fit, it misses the free energy's thermal part by 12% on average (about 13-fold in a rate at 280 °C), and by far more with bulky ligands, so it's shifted to match a like calculated state where there is one. Every site is taken to cover 0.2 nm², to match the calculated one, to ignore its neighbours and to trap each molecule that strikes it while it's empty. Desorption follows from that by detailed balance. “At once” marks a constant over kT/h, about 10¹³ s⁻¹, where this theory fails and no spread is given. A reaction's rate is how fast an unreacted site is converted for good, if that were its only reaction. A product can fall back until its by-product leaves, or until a further step uses it up, which is assumed to take a second. Only the time that a site spends unreacted is counted, so a rate can exceed that step's. A reaction with no barrier, whose product lies below the bound molecule, is taken straight from the gas, with no wait as that molecule, so its rate is an upper limit. A layer's group that leaves as a molecule counts as lost only once it's in the gas. An H atom that splits off an arriving molecule on a metal is assumed not to return. The rate includes the wait for a molecule, so it can't exceed the collisions, and methods that all reach that limit may still differ on the barrier. Tunnelling, other conformers and a weakly bound molecule's free gliding are left out, so the spread isn't the whole error. These are single steps on an ideal face, and not rates of growth.", "celsius": [150, 250, 350], "pressures_Pa": {"precursor": 10, "inhibitor": 100, "co-reactant": 100}}, "surfaces": {"W(110)": {"is": "bare W(110)", "work_function_eV": {"r²SCAN+rVV10": 4.99}}, "Si₃N₄": {"is": "amorphous Si₃N₄ with 4.3 NH₂ and 4.3 NH per nm²", "note": "This is one patch of 1.2 nm² of one glass, whose sites differ from each other and from other patches'. Its top has tetrahedra that share an edge, which may be unusually reactive.", "slab's_band_edges_from_the_vacuum_eV": {"r²SCAN+rVV10": {"highest_filled": -4.53, "lowest_empty": -0.76}, "HSE06-D3(BJ)": {"highest_filled": -5.15, "lowest_empty": -0.75}}}}, "precursor_on_the_clean_surfaces": {"W(110)": {"cell": "1.13 nm², 64 atoms before the gas, 3×3 k-points and 510 eV", "whole_molecule": {"held_by": "4 bonds between its Hf and the face's W and 3 bonds between its Cl and the face's W", "shortest_distances_Å": {"its Hf to the face's W": 2.76, "its Cl to the face's W": 2.51}, "its_most_stretched_bond": "Hf–Cl, by 10%", "bader_charge_of_the_bound_molecule_e": -0.65, "binding_energy_eV": {"r²SCAN+rVV10": -3.09, "rev-vdW-DF2": -2.74, "optB88-vdW": -2.7, "spread": "0.39 eV (13%)"}, "vibrations": "calculated", "desorption": {"log10_prefactor_per_second_at_250_C": 17.4, "log10_rate_constant_per_second": {"r²SCAN+rVV10": [-18.1, -11.3, -6.7], "rev-vdW-DF2": [-14.0, -8.0, -3.9], "optB88-vdW": [-13.5, -7.6, -3.6], "spread": [4.6, 3.7, 3.1]}}}, "fastest_reaction_by_r²SCAN+rVV10_at_250_C": {"equation": "HfCl₄ → HfCl₃* + Cl*", "doubts": ["Some of these results are doubtful; see the notes after them."], "sort": "scission of its Hf–Cl bond", "lengths_at_its_top_Å": {"Hf–Cl, parting": 3.27}, "bader_charge_of_the_gas's_atoms_at_its_end_e": -1.16, "reaction_energy_eV": {"rev-vdW-DF2": -2.66, "optB88-vdW": -2.48}, "vibrations": "calculated", "log10_prefactor_per_second_at_250_C": 12.2, "notes_on_the_results": {"doubts": ["By r²SCAN+rVV10 at 250 °C its product mostly falls back, so its rate rests on the assumed further step, and would be higher if that is quicker, as when its parts move apart on the metal or one of them desorbs."]}}}, "Si₃N₄": {"cell": "1.16 nm², 105 atoms before the gas, 1×1 k-points and 510 eV", "whole_molecule": {"held_by": "2 bonds between its Hf and the face's N and 1 hydrogen bond between its Cl and the face's H", "shortest_distances_Å": {"its Hf to the face's N": 2.32, "its Cl to the face's H": 2.37}, "its_most_stretched_bond": "Hf–Cl, by 7%", "bader_charge_of_the_bound_molecule_e": -0.2, "binding_energy_eV": {"r²SCAN+rVV10": -2.08, "rev-vdW-DF2": -1.84, "optB88-vdW": -2.03, "HSE06-D3(BJ)": -2.35, "ωB97M-V": -2.29, "spread": "0.51 eV (25%)"}, "vibrations": "calculated", "desorption": {"log10_prefactor_per_second_at_250_C": 17.7, "log10_rate_constant_per_second": {"r²SCAN+rVV10": [-5.6, -1.1, 1.9], "rev-vdW-DF2": [-2.8, 1.1, 3.8], "optB88-vdW": [-5.0, -0.7, 2.3], "HSE06-D3(BJ)": [-8.9, -3.8, -0.3], "ωB97M-V": [-8.2, -3.2, 0.1], "spread": [6.1, 4.9, 4.1]}}}, "fastest_reaction_by_r²SCAN+rVV10_at_250_C": {"equation": "N–H* + HfCl₄ → N–HfCl₃* + HCl", "sort": "exchange of its Cl with the face's N–H", "lengths_at_its_top_Å": {"N–H, parting": 1.52, "Hf–Cl, parting": 4.18, "Hf–N, forming": 2.13}, "reaction_energy_with_the_by_product_in_the_gas_eV": {"r²SCAN+rVV10": -0.81, "rev-vdW-DF2": -0.64, "optB88-vdW": -0.76, "HSE06-D3(BJ)": -1.02, "ωB97M-V": -0.99, "spread": "0.38 eV (47%)"}, "desorption_barrier_of_the_by_product_eV": {"r²SCAN+rVV10": 0.48, "rev-vdW-DF2": 0.44, "optB88-vdW": 0.48, "HSE06-D3(BJ)": 0.49, "ωB97M-V": 0.37, "spread": "0.12 eV (25%)"}, "vibrations": "calculated", "log10_prefactor_per_second_at_250_C": 12.0}}}, "inhibitor_on_the_clean_surfaces": {"W(110)": {"cell": "1.13 nm², 64 atoms before the gas, 3×3 k-points and 510 eV", "whole_molecule": {"held_by": "3 bonds between its N and the face's W and 5 bonds between its C and the face's W", "shortest_distances_Å": {"its N to the face's W": 2.11, "its C to the face's W": 2.38}, "its_most_stretched_bond": "C–N, by 11%", "bader_charge_of_the_bound_molecule_e": -1.19, "binding_energy_eV": {"r²SCAN+rVV10": -2.57, "rev-vdW-DF2": -2.18, "optB88-vdW": -2.04, "spread": "0.53 eV (21%)"}, "vibrations": "calculated", "desorption": {"log10_prefactor_per_second_at_250_C": 18.7, "log10_rate_constant_per_second": {"r²SCAN+rVV10": [-11.9, -6.0, -2.1], "rev-vdW-DF2": [-7.2, -2.2, 1.2], "optB88-vdW": [-5.6, -0.9, 2.2], "spread": [6.3, 5.1, 4.3]}}}, "fastest_reaction_by_r²SCAN+rVV10_at_250_C": {"equation": "triazole → C₂H₂N₃* + H*, by C–H scission", "doubts": ["Some of these results are doubtful; see the notes after them."], "sort": "scission of one of its C–H bonds", "bader_charge_of_the_gas's_atoms_at_its_end_e": -1.47, "vibrations": "calculated", "notes_on_the_results": {"doubts": ["No barrier was found on the path to its product, so its rate is an upper limit.", "Its path starts from a shallow minimum 0.97 eV above the bound molecule in r²SCAN+rVV10, so a molecule that has settled needs at least that much."]}}, "other_reactions": [{"equation": "triazole → C₂H₃N₃*, with its ring open", "doubts": ["Some of these results are doubtful; see the notes after them."], "notes_on_the_results": {"doubts": ["Its reaction energy is that of a lower form of the product, to which no way was calculated."]}}, {"equation": "triazole → C₂H₂N₃* + H*, by N–H scission", "doubts": ["Some of these results are doubtful; see the notes after them."], "notes_on_the_results": {"doubts": ["Its reaction energy is that of a lower form of the product, to which no way was calculated."]}}]}, "Si₃N₄": {"cell": "1.16 nm², 105 atoms before the gas, 1×1 k-points and 510 eV", "whole_molecule": {"held_by": "1 hydrogen bond between its H and the face's N and 2 hydrogen bonds between its N and the face's H", "shortest_distances_Å": {"its H to the face's N": 1.88, "its N to the face's H": 2.15}, "its_most_stretched_bond": "N–H, by 3%", "bader_charge_of_the_bound_molecule_e": -0.04, "binding_energy_eV": {"r²SCAN+rVV10": -1.09, "rev-vdW-DF2": -1.03, "optB88-vdW": -1.14, "HSE06-D3(BJ)": -1.12, "ωB97M-V": -1.11, "spread": "0.11 eV (10%)"}, "vibrations": "calculated", "desorption": {"log10_prefactor_per_second_at_250_C": 17.2, "log10_rate_constant_per_second": {"r²SCAN+rVV10": [5.4, 7.7, 9.2], "rev-vdW-DF2": [6.2, 8.3, 9.7], "optB88-vdW": [4.8, 7.2, 8.8], "HSE06-D3(BJ)": [5.0, 7.3, 8.9], "ωB97M-V": [5.1, 7.5, 9.0], "spread": [1.4, 1.1, 0.9]}}}, "fastest_reaction_by_r²SCAN+rVV10_at_250_C": {"equation": "NH₂* + triazole → C₂H₂N₃* + NH₃", "doubts": ["Some of these results are doubtful; see the notes after them."], "sort": "condensation of its N–H with the face's N–H group", "lengths_at_its_top_Å": {"N–H, parting": 2.97, "H–N, forming": 1.01, "Si–N, forming": 1.86}, "desorption_barrier_of_the_by_product_eV": {"r²SCAN+rVV10": 0.46, "rev-vdW-DF2": 0.43, "optB88-vdW": 0.48, "HSE06-D3(BJ)": 0.46, "ωB97M-V": 0.48, "spread": "0.05 eV (11%)"}, "vibrations": "calculated", "log10_prefactor_per_second_at_250_C": 12.4, "notes_on_the_results": {"doubts": ["Another proposed path, which might be lower, came to nothing in DFT."]}}, "other_reactions": [{"equation": "triazole → C₂H₂N₃* + H*, by N–H scission, opening one of the face's Si–N bonds", "doubts": ["Some of these results are doubtful; see the notes after them."], "notes_on_the_results": {"doubts": ["At 250 °C its product mostly falls back.", "Its top has no imaginary vibration among the atoms that were moved, so it's very flat, or needs more of the face to move.", "A path with a saddle 0.12 eV lower was passed over, for its poorer product or its other stages."]}}]}}, "inhibitor_layers": {"W(110)": {"form": "a layer of C₂H₃N₃ from triazole, held by N–W and C–W bonds (triazole → C₂H₃N₃*)", "doubts": ["Some of these results are doubtful; see the notes after them."], "molecules_in_the_cell": 4, "molecules_per_nm2": 2.7, "height_Å": 2.8, "bonds_to_the_face": {"C–W": {"for_each_molecule": 2.8, "mean_Å": 2.37}, "N–W": {"for_each_molecule": 6.0, "mean_Å": 2.14}}, "share_of_the_face_hidden_from_above": 0.72, "widest_opening_from_above_Å": 3.0, "widest_opening_with_one_missing_Å": 5.7, "energy_of_adding_the_first_eV": {"r²SCAN+rVV10": -5.58, "rev-vdW-DF2": -5.03, "optB88-vdW": -4.9, "spread": "0.68 eV (12%)"}, "notes_on_the_results": {"doubts": ["Its first molecule's energy is -5.58 eV in r²SCAN+rVV10, where the separate calculation of its reactions on the clean face gave -5.13, at another site or in another pose or cell."]}}, "Si₃N₄": {"form": "a layer of C₂H₂N₃ from triazole, held by N–Si bonds, in place of some of the face's NH₂ (triazole + NH₂* → C₂H₂N₃* + NH₃)", "molecules_in_the_cell": 4, "molecules_per_nm2": 3.4, "height_Å": 2.7, "bonds_to_the_face": {"N–Si": {"for_each_molecule": 1.0, "mean_Å": 1.78}}, "hydrogen_bonds": {"the face's N–H to its N": {"for_each_molecule": 1.2, "mean_Å": 2.07}}, "share_of_the_face_hidden_from_above": 0.63, "widest_opening_from_above_Å": 3.5, "widest_opening_with_one_missing_Å": 4.9, "face's_protons_left_in_the_cell": {"N–H": 7}, "energy_of_adding_the_first_eV": {"r²SCAN+rVV10": -0.5, "rev-vdW-DF2": -0.5, "optB88-vdW": -0.57, "HSE06-D3(BJ)": -0.56, "ωB97M-V": -0.54, "spread": "0.07 eV (14%)"}, "loss_by_heat": {"equation": "C₂H₂N₃* + H* → triazole", "doubts": ["Some of these results are doubtful; see the notes after them."], "note": "In r²SCAN+rVV10 its top is crossed far faster than this, and the rate is set by the escape of what leaves.", "reaction_energy_with_the_by_product_adsorbed_eV": {"r²SCAN+rVV10": 1.72, "rev-vdW-DF2": 1.67, "optB88-vdW": 1.7, "HSE06-D3(BJ)": 1.74, "ωB97M-V": 1.73, "spread": "0.07 eV (4%)"}, "reaction_energy_with_the_by_product_in_the_gas_eV": {"r²SCAN+rVV10": 3.76, "rev-vdW-DF2": 3.52, "optB88-vdW": 3.67, "HSE06-D3(BJ)": 3.88, "ωB97M-V": 3.84, "spread": "0.36 eV (10%)"}, "vibrations": "calculated", "log10_rate_per_molecule_per_second": {"r²SCAN+rVV10": [-26.1, -17.7, -12.0], "rev-vdW-DF2": [-23.2, -15.4, -10.1], "optB88-vdW": [-24.9, -16.8, -11.3], "HSE06-D3(BJ)": [-27.4, -18.8, -13.0], "ωB97M-V": [-27.0, -18.4, -12.7], "spread": [4.2, 3.4, 2.9]}, "notes_on_the_results": {"doubts": ["A stretch of its way has no located saddle, and a higher one may lie there.", "The layer is crowded, in that its weakest molecule gains 0.5 eV less than a lone one in r²SCAN+rVV10. Any one molecule's loss can relieve that, so a fast loss may only thin the layer."]}}, "loss_by_H₂O": {"equation": "C₂H₂N₃* + H₂O → triazole + OH*", "doubts": ["Some of these results are doubtful; see the notes after them."], "reaction_energy_with_the_by_product_in_the_gas_eV": {"r²SCAN+rVV10": -0.28, "rev-vdW-DF2": -0.27, "optB88-vdW": -0.19, "HSE06-D3(BJ)": -0.15, "ωB97M-V": -0.19, "spread": "0.13 eV (46%)"}, "vibrations": "calculated", "log10_rate_per_molecule_per_second": {"r²SCAN+rVV10": [-17.1, -13.6, -11.3], "rev-vdW-DF2": [-17.3, -13.8, -11.4], "optB88-vdW": [-17.4, -13.9, -11.5], "HSE06-D3(BJ)": [-19.8, -15.9, -13.2], "ωB97M-V": [-18.8, -15.1, -12.5], "spread": [2.7, 2.3, 1.9]}, "notes_on_the_results": {"doubts": ["Another proposed path, which might be lower, came to nothing in DFT.", "A stretch of its way has no located saddle, and a higher one may lie there.", "One of its bonds parts where no saddle was located, so its saddle is that of another stage.", "The layer is crowded, in that its weakest molecule gains 0.5 eV less than a lone one in r²SCAN+rVV10. Any one molecule's loss can relieve that, so a fast loss may only thin the layer."]}}, "notes_on_the_results": {"doubts": ["By r²SCAN+rVV10 this form wouldn't be taken up in 100 s at 100 Pa and then stay for a second, between 100 and 300 °C, so the layer may not form."]}}}, "precursor_on_a_full_layer": {"W(110)": {"not_searched": ["No further reaction was searched, since in the learned potential the precursor reacts freely with the face itself."], "whole_molecule": {"held_by": "bonding of its Hf to an inhibitor's N and bonding of its Cl to the face's W", "shortest_distances_Å": {"its Cl to the face's W": 2.58, "its Hf to an inhibitor's N": 2.11}, "height_of_its_Hf_above_the_undisturbed_layer's_highest_heavy_atom_Å": 2.2, "bader_charge_of_the_bound_molecule_e": -0.17, "binding_energy_eV": {"r²SCAN+rVV10": -1.66, "rev-vdW-DF2": -1.52, "optB88-vdW": -1.71, "spread": "0.19 eV (11%)"}, "vibrations": "estimated", "desorption": {"log10_prefactor_per_second_at_250_C": 18.3, "log10_rate_constant_per_second": {"r²SCAN+rVV10": [-0.7, 2.9, 5.4], "rev-vdW-DF2": [0.9, 4.2, 6.5], "optB88-vdW": [-1.4, 2.4, 4.9], "spread": [2.3, 1.8, 1.6]}}}, "fastest_reaction_by_r²SCAN+rVV10_at_250_C": {"equation": "HfCl₄ → HfCl₃* + Cl*", "sort": "scission of its Hf–Cl bond", "lengths_at_its_top_Å": {"Hf–Cl, parting": 3.2}, "reaction_energy_eV": {"r²SCAN+rVV10": -2.1, "rev-vdW-DF2": -1.92, "optB88-vdW": -2.04, "spread": "0.18 eV (9%)"}, "vibrations": "from the clean face and estimated", "log10_prefactor_per_second_at_250_C": 13.1}, "other_reactions": [{"equation": "HfCl₄ → its products* (Hf–Cl parted)", "doubts": ["Some of these results are doubtful; see the notes after them."], "r²SCAN+rVV10": {"reaction_energy_eV": -1.08}, "notes_on_the_results": {"doubts": ["No barrier was found.", "At 250 °C its product mostly falls back.", "That nothing hinders its way from the gas is the learned potential's finding alone."]}}]}, "Si₃N₄": {"note": "These take the layer as given, though r²SCAN+rVV10 doesn't show it to stay at 150 or 250 or 350 °C.", "cell": "1.16 nm², with 121 atoms in the slab and its layer, 1×1 k-points and a cutoff of 510 eV", "whole_molecule": {"held_by": "bonding of its Hf to an inhibitor's N", "shortest_distances_Å": {"its Hf to an inhibitor's N": 2.44}, "height_of_its_Hf_above_the_undisturbed_layer's_highest_heavy_atom_Å": 1.3, "bader_charge_of_the_bound_molecule_e": -0.09, "binding_energy_eV": {"r²SCAN+rVV10": -1.63, "rev-vdW-DF2": -1.35, "optB88-vdW": -1.54, "HSE06-D3(BJ)": -1.61, "ωB97M-V": -1.81, "spread": "0.46 eV (28%)"}, "vibrations": "estimated", "desorption": {"log10_prefactor_per_second_at_250_C": 18.1, "log10_rate_constant_per_second": {"r²SCAN+rVV10": [-1.2, 2.5, 5.0], "rev-vdW-DF2": [2.1, 5.2, 7.2], "optB88-vdW": [-0.1, 3.4, 5.7], "HSE06-D3(BJ)": [-0.9, 2.7, 5.2], "ωB97M-V": [-3.3, 0.8, 3.5], "spread": [5.4, 4.4, 3.7]}}}, "fastest_reaction_by_r²SCAN+rVV10_at_250_C": {"equation": "N–H* + HfCl₄ → N–HfCl₃* + HCl", "sort": "exchange of its Cl with the face's N–H", "lengths_at_its_top_Å": {"N–H, parting": 1.74, "Hf–Cl, parting": 3.26, "Hf–N, forming": 2.11}, "reaction_energy_with_the_by_product_in_the_gas_eV": {"r²SCAN+rVV10": 0.26, "rev-vdW-DF2": 0.42, "optB88-vdW": 0.27, "HSE06-D3(BJ)": 0.12, "ωB97M-V": 0.07, "spread": "0.35 eV (135%)"}, "desorption_barrier_of_the_by_product_eV": {"r²SCAN+rVV10": 0.37, "rev-vdW-DF2": 0.33, "optB88-vdW": 0.39, "HSE06-D3(BJ)": 0.36, "ωB97M-V": 0.36, "spread": "0.06 eV (16%)"}, "vibrations": "calculated and from the clean face and estimated", "log10_prefactor_per_second_at_250_C": 13.1}, "other_reactions": [{"equation": "[C₂H₂N₃]* + HfCl₄ → Cl* + [C₂H₂N₃]HfCl₃, where the inhibitor's group is in square brackets", "r²SCAN+rVV10": {"reaction_energy_with_the_by_product_in_the_gas_eV": 0.17}}]}}, "precursor_on_a_layer_with_one_molecule_missing": {"W(110)": {"not_searched": ["No further reaction was searched, since in the learned potential the precursor reacts freely with the face itself."], "whole_molecule": {"held_by": "bonding of its Hf to the face's W, bonding of its Cl to the face's W and hydrogen bonding of its Cl to an inhibitor's H", "shortest_distances_Å": {"its Cl to the face's W": 2.54, "its Hf to the face's W": 2.74}, "height_of_its_Hf_above_the_undisturbed_layer's_highest_heavy_atom_Å": 0.2, "bader_charge_of_the_bound_molecule_e": -0.75, "binding_energy_eV": {"r²SCAN+rVV10": -3.39, "rev-vdW-DF2": -3.04, "optB88-vdW": -3.03, "spread": "0.36 eV (11%)"}, "vibrations": "estimated", "desorption": {"log10_prefactor_per_second_at_250_C": 18.3, "log10_rate_constant_per_second": {"r²SCAN+rVV10": [-21.3, -13.7, -8.6], "rev-vdW-DF2": [-17.1, -10.4, -5.8], "optB88-vdW": [-17.0, -10.3, -5.7], "spread": [4.3, 3.4, 2.9]}}}, "fastest_reaction_by_r²SCAN+rVV10_at_250_C": {"equation": "HfCl₄ → HfCl₃* + Cl*", "doubts": ["Some of these results are doubtful; see the notes after them."], "sort": "scission of its Hf–Cl bond", "lengths_at_its_top_Å": {"Hf–Cl, parting": 3.65}, "reaction_energy_eV": {"r²SCAN+rVV10": -3.28, "rev-vdW-DF2": -2.9, "optB88-vdW": -2.87, "spread": "0.41 eV (12%)"}, "vibrations": "from the clean face and estimated", "log10_prefactor_per_second_at_250_C": 13.1, "notes_on_the_results": {"doubts": ["By r²SCAN+rVV10 at 250 °C its product mostly falls back, so its rate rests on the assumed further step, and would be higher if that is quicker, as when its parts move apart on the metal or one of them desorbs.", "Its saddle wasn't followed down to the reactants and the products."]}}}, "Si₃N₄": {"note": "These take the layer as given, though r²SCAN+rVV10 doesn't show it to stay at 150 or 250 or 350 °C.", "cell": "1.16 nm², with 117 atoms in the slab and its layer, 1×1 k-points and a cutoff of 510 eV", "whole_molecule": {"held_by": "bonding of its Hf to an inhibitor's N", "shortest_distances_Å": {"its Hf to an inhibitor's N": 2.36}, "height_of_its_Hf_above_the_undisturbed_layer's_highest_heavy_atom_Å": 0.4, "bader_charge_of_the_bound_molecule_e": -0.11, "binding_energy_eV": {"r²SCAN+rVV10": -2.06, "rev-vdW-DF2": -1.8, "optB88-vdW": -2.01, "HSE06-D3(BJ)": -2.07, "ωB97M-V": -2.24, "spread": "0.44 eV (21%)"}, "vibrations": "estimated", "desorption": {"log10_prefactor_per_second_at_250_C": 16.8, "log10_rate_constant_per_second": {"r²SCAN+rVV10": [-7.7, -3.0, 0.2], "rev-vdW-DF2": [-4.5, -0.4, 2.3], "optB88-vdW": [-7.1, -2.5, 0.6], "HSE06-D3(BJ)": [-7.8, -3.1, 0.1], "ωB97M-V": [-9.8, -4.7, -1.3], "spread": [5.3, 4.3, 3.6]}}}, "other_reactions": [{"equation": "N–H* + HfCl₄ → N–HfCl₃* + HCl", "doubts": ["Some of these results are doubtful; see the notes after them."], "r²SCAN+rVV10": {"reaction_energy_with_the_by_product_in_the_gas_eV": 0.54}, "notes_on_the_results": {"doubts": ["Its saddle wasn't followed down to the reactants and the products."]}}]}}, "comparison": {"about": "These are calculated steps on ideal slabs, and no forecast of whether or where a film grows, even where the methods agree. A rule that we built on such steps called 22 of 50 published cases of selective deposition rightly (44%), where always saying “no selectivity” gets 25. What follows comes from the same states as the rates above. The precursor's uptake is how often an empty site gains it for at least a second. Where the bound molecule stays that long, every collision is assumed to count, less any that a calculated saddle before that state turns back. Otherwise it's the collisions times the chance of its likeliest reaction that leaves its central atom there. It has a range where a product can fall back or carry that atom off, or where the whole molecule, if it ignored its neighbours, would fill most sites but leaves within a second, as the further step that uses that state up takes a second or no time. Where r²SCAN+rVV10 has a by-product leave within that second, its calculated exit is the further step, and gives no range. By our own criterion the inhibitor stays where a lone molecule takes the layer's form within 100 s at 100 Pa, and then can't return to the gas within a second. A form that loses an H to a metal, or an acidic one to a bare metallic nitride's N or a metal's adsorbed O (whose hop to the metal is assumed), stays instead unless it's over 0.2 eV uphill in free energy, with that H adsorbed or gone as H₂ at 0.1 Pa, and always where we lack the H's energy. The layer is then taken to be complete, unless heat removes one of its molecules, or takes one over the top of a scission on a metal (other than a β hydrogen's), within a second, which may only thin it, and the precursor then has no rate. Nor has it where a form that wouldn't last crosses such a top, or loses one of two fragments other than H, sooner than it returns to the gas. Otherwise, where no form stays the surface is taken to be clean, though a few molecules may still break there, and where only another form does, whose layer wasn't calculated, the precursor has no rate. A layer is full by our own cut-off on what a further molecule gains, and a missing molecule's site is as it was before the inhibitor came. Further bonds, cross-links and reactions of a molecule's leftover ligands are left out, and only a few sorts of loss were searched. A form that has given off a by-product is assumed not to return, though on a hydroxylated oxide it might, by taking a neighbouring OH's proton.", "the_inhibitor's_fate": {"W(110)": {"note": "These leave out its decomposition, which has no calculated rate.", "r²SCAN+rVV10": ["stays unless it decomposes", "stays unless it decomposes", "stays unless it decomposes"], "rev-vdW-DF2": ["stays unless it decomposes", "stays unless it decomposes", "stays unless it decomposes"], "optB88-vdW": ["stays unless it decomposes", "stays unless it decomposes", "stays unless it decomposes"]}, "Si₃N₄": {"r²SCAN+rVV10": ["reacts too slowly to stay", "reacts too slowly to stay", "reacts too slowly to stay"], "rev-vdW-DF2": ["reacts too slowly to stay", "reacts too slowly to stay", "reacts too slowly to stay"], "optB88-vdW": ["reacts too slowly to stay", "reacts too slowly to stay", "stays"], "HSE06-D3(BJ)": ["reacts too slowly to stay", "reacts too slowly to stay", "reacts too slowly to stay"], "ωB97M-V": ["reacts too slowly to stay", "reacts too slowly to stay", "reacts too slowly to stay"]}}, "log10_of_the_precursor's_uptake_on_W(110)_over_that_on_Si₃N₄": {"without the inhibitor": {"r²SCAN+rVV10": [0.0, 0.0, 0.0], "rev-vdW-DF2": [0.0, 0.0, 0.0], "optB88-vdW": [0.0, 0.0, 0.0], "spread": [0.0, 0.0, 0.0]}}, "at_250_C": {"the inhibitor": "By r²SCAN+rVV10, on W(110) the inhibitor stays unless it decomposes, and on Si₃N₄ it reacts too slowly to stay. On W(110) the layer's form comes from scission of its N–N bond, but a lone molecule mostly reacts by scission of one of its C–H bonds, from which no way to that form was calculated. On W(110) one more molecule would still lower the free energy, by about 1.8 eV, so a real layer is probably denser, and may block better. On W(110) no rate is given for the layer's loss by heat or H₂O. On Si₃N₄ the inhibitor would react in about 10^3.6 s, so a longer dose or a slightly lower barrier would leave some of it.", "without the inhibitor": "By r²SCAN+rVV10, on W(110) the precursor binds by 3.1 eV and stays, and is assumed to be taken up at every collision, which is an upper limit, as any barrier on its way in is left out. On Si₃N₄ the precursor binds by 2.1 eV and stays, and is assumed to be taken up at every collision, which is an upper limit, as any barrier on its way in is left out. Its calculated uptake is within tenfold on the two by all 3 methods. It's over 1 s⁻¹ on both by all 3 methods."}}}